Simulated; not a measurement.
{"material": "amorphous SiO₂/largely crystalline HfO₂ with an oxide layer of 75% Ge and 25% Ba", "family": "dipole layers between amorphous silica and largely crystalline hafnia", "design": {"dopant": "Ba", "codopant": "Ge", "share": 75}, "added_cations_1e14_per_cm2": {"Ba": 1.81, "Ge": 5.44}, "method": "Learned potentials made this structure. NEP89 quenched the two films, and PET-MAD relaxed them, and then, with every mass set to 25 u, melted the middle of the stack at 5000 K, held it at 3200 K for 4.5 ps, cooled it to 1400 K in 9 ps and then to 100 K, and relaxed it. r²SCAN at 500 eV (PAW, Γ point, dipole correction) then relaxed it for up to 12 steps, towards 0.12 eV/Å. Atoms tagged 0 stayed where the potentials put them, and those tagged 2 moved as one body. The undoped stacks' and crystalline oxides' values were calculated beforehand in the DFT code, with the same PAW files. A threshold shift is the vacuum step of a blank, which is the same stack with a layer of HfO₂, less this stack's.", "check_against_measurements": "This method missed its check: for six elements, differences between mean shifts were 0.32 V off, where 0.25 was allowed and predicting no change gives 0.44. That supports a large change's direction, and not its size. The other quantities are unchecked. No measured shift was compared for Ba. No measured shift was compared for Ge.", "limits": "There is no silicon channel, gate metal or fixed charge, and the layer was put at the interface by hand. The potentials have no explicit long-range electrostatics. PET-MAD's energies favour large dipoles more than r²SCAN's do, so it probably exaggerates differences between layers. The slab's free faces can set its gap. The melt's height is fixed by an assumed volume for each oxide, which the added thickness mostly repeats.", "note": "This is one small glass. Its step scatters from glass to glass by 0.6 to 1.2 V, depending on the layer, so only the mean of many is a prediction. A state's shares are as the DFT code divides it among the atoms, and another division would give other shares.", "zero_of_the_shifts": "The blank only adds HfO₂ to HfO₂, which should shift nothing, yet its vacuum step lies 0.26 ± 0.05 V from that of the stack with no layer, for an unknown cause. So the zero of these shifts is unsure by about that much, and those from the blank were mostly more negative than the measured ones.", "threshold_shift_of_all_cells_V": {"mean": -0.513, "standard_error": 0.077, "cells": 126, "mean_from_the_stack_with_no_layer": -0.243}, "r2SCAN": {"vacuum_step_hafnia_less_silica_eV": -1.626, "slab_gap_eV": 3.608, "highest_filled_state_shares": {"Si": 0.04, "O": 0.95, "Hf": 0.0, "Ge": 0.0, "Ba": 0.02}, "lowest_empty_state_shares": {"Si": 0.02, "O": 0.53, "Hf": 0.34, "Ge": 0.1, "Ba": 0.01}, "threshold_shift_V": -0.157, "largest_force_left_eV_per_angstrom": 0.058, "dopants": {"Ba": {"effective_coordination_number": 5.18, "oxygen_bond_angstrom": 2.695, "share_of_its_oxygens_on_Si": 0.55, "share_of_its_oxygens_on_Hf": 0.55}, "Ge": {"effective_coordination_number": 4.26, "oxygen_bond_angstrom": 1.773, "share_of_its_oxygens_on_Si": 0.3, "share_of_its_oxygens_on_Hf": 0.65}}, "Si_O_Si_bridges": 41, "oxygens_on_one_Si": 14, "O_O_bonds": 0}, "structure_from_the_learned_potentials": {"cell_angstrom": [10.5, 10.5, 30.0], "elements": "Si Si Si O O Si O Si O O O O O Si O Si O Si O O O Si O O Si O O O O O Si Si Si O Si Si O Si O O O O Si O Si O O O O O Si Si O O O Si Si O O O Si O O Si O O O O O O O O O O Hf O Hf Hf Hf O O Hf O O O O O O Hf Hf O Hf Hf O O Hf Hf O O Hf Hf Hf O O O Hf O Hf O Hf Hf O O O O O Hf O O Hf O O O O O O O O O O Hf O O O O O Hf O O Hf O O O Hf Ge O O O O O O O Ge O Ge Ge O O Ge Ba O O O Ba O Ge", "tags": "0111111110000101010111011111001000110011111001111100000000010000100101112111222211211221122121221212212121112212111211221111212112112221212222211111111111111111111111", "positions_angstrom": [[6.223, 4.49, 6.858], [5.927, 4.596, 9.873], [8.141, 2.689, 10.942], [8.729, 2.96, 12.466], [7.939, 5.267, 13.559], [1.044, 5.597, 11.249], [0.799, 5.046, 9.748], [2.228, 4.272, 18.114], [4.309, 4.483, 9.934], [4.187, 0.811, 6.208], [7.568, 8.087, 6.31], [6.368, 3.982, 8.386], [7.666, 4.291, 6.11], [9.234, 4.382, 13.135], [9.73, 7.758, 7.791], [4.545, 2.434, 13.416], [4.166, 2.169, 8.402], [5.233, 8.631, 14.087], [9.373, 4.705, 8.045], [6.103, 9.752, 14.924], [2.454, 5.034, 11.788], [3.988, 9.513, 11.355], [4.89, 8.663, 6.663], [4.458, 0.466, 10.747], [7.552, 6.709, 14.21], [6.236, 6.134, 10.466], [4.397, 8.135, 10.569], [7.782, 1.138, 10.606], [3.679, 10.112, 8.501], [10.27, 10.38, 7.518], [7.277, 10.3, 9.805], [9.988, 9.17, 8.532], [6.169, 7.696, 7.118], [6.127, 0.39, 8.683], [5.943, 7.73, 10.244], [3.294, 3.794, 11.038], [9.416, 6.224, 5.761], [9.2, 7.764, 6.256], [9.452, 3.101, 10.09], [2.203, 2.7, 10.69], [4.026, 8.149, 15.014], [10.322, 9.378, 11.749], [1.071, 8.763, 10.818], [8.571, 9.499, 9.209], [10.389, 3.931, 9.057], [4.648, 5.643, 16.08], [8.076, 10.39, 13.031], [6.866, 3.651, 10.8], [1.13, 7.206, 11.149], [3.148, 3.456, 17.018], [9.216, 4.729, 6.415], [3.746, 9.859, 6.881], [6.428, 7.874, 8.742], [5.076, 3.48, 6.253], [2.205, 9.547, 6.341], [0.645, 10.102, 6.185], [0.906, 2.618, 6.516], [0.977, 9.071, 9.152], [0.717, 1.18, 5.713], [4.431, 3.178, 12.006], [3.995, 2.358, 6.782], [5.842, 6.102, 6.82], [2.51, 2.918, 6.39], [4.596, 0.791, 9.164], [8.029, 1.283, 15.566], [0.59, 2.769, 8.136], [10.373, 3.712, 5.839], [2.354, 9.578, 11.389], [10.183, 8.895, 5.49], [10.132, 3.931, 14.397], [4.583, 9.4, 12.832], [10.245, 5.182, 12.143], [9.825, 4.649, 22.688], [10.456, 9.13, 17.318], [7.016, 2.068, 17.339], [0.805, 4.474, 17.342], [1.076, 0.514, 22.981], [6.325, 8.422, 24.078], [2.821, 3.175, 24.08], [6.325, 9.896, 22.689], [6.532, 8.991, 19.681], [8.741, 4.673, 18.777], [6.324, 1.923, 22.495], [1.063, 0.997, 20.83], [7.186, 5.926, 18.594], [4.573, 1.879, 24.453], [1.075, 1.884, 24.453], [4.612, 0.644, 20.916], [4.55, 9.919, 19.152], [9.824, 3.177, 24.08], [2.826, 9.899, 22.694], [9.955, 7.204, 20.445], [6.322, 3.174, 24.08], [3.781, 9.082, 17.526], [1.075, 7.132, 24.454], [9.828, 8.426, 24.082], [6.135, 6.99, 20.096], [2.825, 1.926, 22.495], [0.602, 1.513, 15.804], [4.574, 0.512, 22.98], [4.572, 5.76, 22.973], [9.945, 1.891, 20.118], [6.328, 7.172, 22.491], [4.499, 3.197, 20.27], [8.07, 1.879, 24.451], [3.588, 7.279, 16.743], [5.24, 7.047, 18.08], [2.847, 6.773, 20.313], [8.076, 7.129, 24.447], [1.074, 5.765, 22.977], [6.077, 2.174, 20.425], [1.071, 4.326, 24.507], [7.992, 10.482, 17.727], [3.099, 0.742, 18.808], [9.283, 8.971, 19.942], [4.573, 4.32, 24.501], [10.316, 3.251, 16.221], [1.056, 6.0, 20.936], [9.831, 1.928, 22.496], [2.825, 8.424, 24.08], [4.17, 8.279, 20.235], [7.43, 3.087, 19.226], [2.859, 5.725, 18.514], [8.137, 0.792, 20.617], [8.073, 4.321, 24.502], [8.146, 6.214, 20.762], [9.827, 9.898, 22.693], [1.336, 7.942, 19.378], [9.816, 3.81, 20.144], [6.324, 4.646, 22.688], [2.895, 1.94, 20.335], [9.857, 6.487, 18.466], [4.576, 7.127, 24.447], [2.823, 7.176, 22.493], [9.835, 7.178, 22.494], [1.617, 7.115, 16.516], [8.073, 5.761, 22.976], [1.888, 3.352, 19.38], [2.822, 4.648, 22.692], [8.074, 0.51, 22.98], [4.577, 9.569, 24.505], [8.073, 9.57, 24.506], [1.077, 9.574, 24.51], [9.719, 0.18, 16.48], [4.665, 3.71, 16.132], [9.927, 1.632, 18.115], [6.703, 9.104, 10.827], [4.566, 3.722, 14.418], [8.567, 3.695, 17.009], [6.032, 1.721, 13.41], [8.817, 7.649, 13.761], [10.233, 9.899, 14.614], [7.963, 9.942, 19.395], [7.354, 6.537, 15.832], [6.213, 5.904, 17.059], [0.6, 7.616, 17.798], [6.109, 4.074, 17.129], [6.201, 7.403, 13.61], [7.021, 0.595, 14.241], [1.057, 1.546, 12.507], [5.334, 1.955, 16.289], [4.647, 5.862, 20.832], [5.953, 1.002, 18.768], [3.034, 0.546, 16.093], [3.304, 1.478, 13.728], [9.369, 9.235, 13.287]]}, "structure_after_r2SCAN": {"cell_angstrom": [10.5, 10.5, 30.0], "elements": "Si Si Si O O Si O Si O O O O O Si O Si O Si O O O Si O O Si O O O O O Si Si Si O Si Si O Si O O O O Si O Si O O O O O Si Si O O O Si Si O O O Si O O Si O O O O O O O O O O Hf O Hf Hf Hf O O Hf O O O O O O Hf Hf O Hf Hf O O Hf Hf O O Hf Hf Hf O O O Hf O Hf O Hf Hf O O O O O Hf O O Hf O O O O O O O O O O Hf O O O O O Hf O O Hf O O O Hf Ge O O O O O O O Ge O Ge Ge O O Ge Ba O O O Ba O Ge", "tags": "0111111110000101010111011111001000110011111001111100000000010000100101112111222211211221122121221212212121112212111211221111212112112221212222211111111111111111111111", "positions_angstrom": [[6.223, 4.49, 6.858], [5.994, 4.581, 9.895], [8.203, 2.671, 10.98], [8.842, 2.938, 12.492], [8.132, 5.226, 13.642], [1.123, 5.578, 11.217], [0.864, 5.002, 9.728], [2.574, 4.273, 18.28], [4.386, 4.444, 10.001], [4.187, 0.811, 6.208], [7.568, 8.087, 6.31], [6.368, 3.982, 8.386], [7.666, 4.291, 6.11], [9.404, 4.347, 13.142], [9.73, 7.758, 7.791], [4.712, 2.413, 13.503], [4.166, 2.169, 8.402], [5.424, 8.607, 14.087], [9.373, 4.705, 8.045], [6.236, 9.777, 14.912], [2.519, 5.029, 11.797], [4.068, 9.469, 11.368], [4.89, 8.663, 6.663], [4.505, 0.433, 10.753], [7.792, 6.702, 14.238], [6.314, 6.122, 10.47], [4.443, 8.092, 10.57], [7.801, 1.132, 10.631], [3.679, 10.112, 8.501], [10.27, 10.38, 7.518], [7.284, 10.308, 9.81], [9.988, 9.17, 8.532], [6.169, 7.696, 7.118], [6.127, 0.39, 8.683], [5.994, 7.711, 10.249], [3.386, 3.773, 11.12], [9.416, 6.224, 5.761], [9.2, 7.764, 6.256], [9.48, 3.098, 10.095], [2.326, 2.65, 10.783], [4.287, 8.078, 15.074], [10.417, 9.363, 11.735], [1.141, 8.743, 10.794], [8.571, 9.499, 9.209], [10.389, 3.931, 9.057], [5.066, 5.603, 16.2], [8.212, 10.348, 13.034], [6.939, 3.644, 10.822], [1.209, 7.183, 11.099], [3.399, 3.507, 17.078], [9.216, 4.729, 6.415], [3.746, 9.859, 6.881], [6.428, 7.874, 8.742], [5.076, 3.48, 6.253], [2.205, 9.547, 6.341], [0.645, 10.102, 6.185], [0.906, 2.618, 6.516], [0.977, 9.071, 9.152], [0.717, 1.18, 5.713], [4.518, 3.209, 12.132], [3.995, 2.358, 6.782], [5.842, 6.102, 6.82], [2.51, 2.918, 6.39], [4.596, 0.791, 9.164], [8.281, 1.184, 15.572], [0.59, 2.769, 8.136], [10.373, 3.712, 5.839], [2.432, 9.529, 11.396], [10.183, 8.895, 5.49], [10.42, 3.926, 14.34], [4.692, 9.309, 12.836], [10.314, 5.188, 12.1], [10.474, 4.698, 22.749], [11.153, 9.265, 17.254], [7.426, 2.082, 17.331], [1.066, 4.484, 17.621], [1.725, 0.563, 23.042], [6.974, 8.472, 24.139], [3.47, 3.225, 24.141], [6.974, 9.946, 22.75], [7.185, 8.987, 19.708], [9.4, 4.63, 18.655], [6.973, 1.973, 22.556], [1.724, 0.977, 20.915], [7.773, 5.842, 18.606], [5.222, 1.929, 24.514], [1.724, 1.934, 24.514], [5.258, 0.674, 20.973], [5.175, 9.916, 19.198], [10.474, 3.227, 24.141], [3.475, 9.948, 22.755], [10.542, 7.241, 20.501], [6.971, 3.224, 24.141], [4.383, 9.046, 17.597], [1.724, 7.182, 24.515], [10.477, 8.476, 24.143], [6.768, 6.984, 20.132], [3.474, 1.976, 22.556], [0.962, 1.541, 15.655], [5.223, 0.562, 23.041], [5.221, 5.81, 23.034], [10.666, 1.931, 20.113], [6.977, 7.222, 22.552], [5.117, 3.197, 20.241], [8.72, 1.929, 24.512], [4.054, 7.247, 16.848], [5.751, 6.971, 18.206], [3.466, 6.828, 20.384], [8.725, 7.179, 24.508], [1.723, 5.815, 23.038], [6.719, 2.205, 20.454], [1.72, 4.376, 24.568], [8.588, 10.499, 17.79], [3.719, 0.738, 18.874], [9.967, 9.048, 19.979], [5.222, 4.37, 24.562], [10.878, 3.317, 16.146], [1.669, 6.06, 20.995], [10.48, 1.978, 22.558], [3.474, 8.474, 24.141], [4.804, 8.326, 20.332], [7.963, 3.113, 19.142], [3.32, 5.666, 18.656], [8.79, 0.857, 20.642], [8.722, 4.371, 24.564], [8.737, 6.318, 20.827], [10.476, 9.948, 22.754], [1.956, 7.987, 19.4], [10.282, 3.837, 20.166], [6.973, 4.696, 22.749], [3.537, 1.931, 20.405], [10.343, 6.624, 18.504], [5.225, 7.177, 24.508], [3.472, 7.225, 22.554], [10.484, 7.228, 22.555], [2.097, 7.047, 16.622], [8.722, 5.81, 23.037], [2.324, 3.271, 19.522], [3.47, 4.698, 22.752], [8.723, 0.56, 23.041], [5.226, 9.619, 24.566], [8.722, 9.62, 24.567], [1.726, 9.624, 24.571], [10.15, 0.201, 16.456], [4.989, 3.692, 16.244], [10.614, 1.629, 18.148], [6.731, 9.097, 10.831], [4.671, 3.653, 14.561], [9.108, 3.558, 16.906], [6.24, 1.776, 13.482], [9.053, 7.61, 13.743], [10.424, 9.873, 14.592], [8.606, 9.981, 19.464], [7.696, 6.588, 15.87], [6.685, 5.852, 17.141], [1.119, 7.718, 17.858], [6.583, 4.038, 17.068], [6.441, 7.402, 13.647], [7.214, 0.593, 14.265], [1.263, 1.438, 12.619], [5.622, 1.95, 16.447], [5.263, 5.896, 20.894], [6.558, 0.986, 18.826], [3.396, 0.454, 16.21], [3.541, 1.371, 13.803], [9.522, 9.217, 13.279]]}, "run_times": ["melt and quench of 2 cells with the learned potential PET-MAD, 64 runs (166 atoms): 2,185 to 6,612 s each on 4 vCPUs (AMD EPYC, Intel Xeon).", "r²SCAN relaxation, 128 runs (166 atoms): 106 to 1,053 s each on 16 vCPUs (AMD EPYC, Intel Xeon).", "HSE06 single point, 4 runs (166 atoms): 388 to 528 s each on 16 vCPUs (AMD EPYC)."]}